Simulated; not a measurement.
{"formula": "Ca3SiO4Br2", "space_group": "P-1", "property": "spin–orbit splittings at the band edges", "method": {"name": "r²SCAN with spin–orbit coupling", "program": "dft", "known_error": "In our tests on 11 semiconductors with no atom heavier than tellurium, r²SCAN's split-off energies were typically 5% under the measured ones (in Carrier and Wei, arXiv:cond-mat/0403409), while its gaps are usually too narrow, and its spin splittings have had only one test against measurement (Sakano et al., arXiv:1205.3005)."}, "notes": ["The bands, and so the gap, were made self-consistent with spin–orbit coupling, with no atom moved.", "The crystal has an inversion, which with time reversal keeps every level twofold, so no band's spins are split.", "The remaining notes are on the crystal's structure and ground state.", "The gap in r²SCAN is typically 20 to 30% too narrow, by our tests."], "values": {"r²SCAN_gap_without_the_coupling_eV": 5.17, "r²SCAN_gap_with_the_coupling_eV": 5.12, "valence_top_at": "Γ", "conduction_bottom_at": "Γ", "valence_spin_splitting_meV": 0, "valence_spin_splitting_coefficient_α_eV_Å": 0, "conduction_spin_splitting_meV": 0, "conduction_spin_splitting_coefficient_α_eV_Å": 0}, "structure": {"cell": {"a": 5.962, "b": 7.598, "c": 8.407, "alpha": 103.02, "beta": 104.9, "gamma": 90.15}, "sites": [["Ca", "2i", 0.1231, 0.26, 0.0298], ["Ca", "2i", 0.3172, 0.9232, 0.7003], ["Ca", "2i", 0.321, 0.4252, 0.6988], ["Si", "2i", 0.3782, 0.746, 0.9876], ["O", "2i", 0.2145, 0.9142, 0.9665], ["O", "2i", 0.2169, 0.566, 0.9684], ["O", "2i", 0.3991, 0.2108, 0.8447], ["O", "2i", 0.4902, 0.7053, 0.8231], ["Br", "2i", 0.2055, 0.6011, 0.3963], ["Br", "2i", 0.2116, 0.0971, 0.3994]], "relaxed_in": "r²SCAN", "starting_structure": "a calculated one from the Materials Cloud three-dimensional crystals database, as copied in the data set Massive Atomic Diversity"}, "ground_state": {"method": "r²SCAN", "program": "dft", "energy_above_hull_meV_per_atom": 17, "magnetic_order": "none"}, "notes_on_the_results": {"notes": ["Without the coupling, neither edge is a threefold level that lies clear of the other bands, so no split-off energy is given.", "The remaining notes are on the crystal's structure and ground state.", "The crystal lies 17 meV per atom above another structure of this formula, one built by analogy with a form of Ca₃SiO₄Cl₂, in space group P2_1/c."]}, "run_times": {"this_property": ["r²SCAN+SOC single point with band energies (20 atoms, 36 k-points, with a search for the band edges over many further k-points): 21 s on 16 vCPUs (AMD EPYC)."]}}